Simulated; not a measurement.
{"material": "amorphous SiO₂/largely crystalline HfO₂ with an oxide layer of 75% Ba and 25% Ca", "family": "dipole layers between amorphous silica and largely crystalline hafnia", "design": {"dopant": "Ca", "codopant": "Ba", "share": 75}, "added_cations_1e14_per_cm2": {"Ba": 5.44, "Ca": 1.81}, "method": "Learned potentials made this structure. NEP89 quenched the two films, and PET-MAD relaxed them, and then, with every mass set to 25 u, melted the middle of the stack at 5000 K, held it at 3200 K for 4.5 ps, cooled it to 1400 K in 9 ps and then to 100 K, and relaxed it. r²SCAN at 500 eV (PAW, Γ point, dipole correction) then relaxed it for up to 12 steps, towards 0.12 eV/Å. Atoms tagged 0 stayed where the potentials put them, and those tagged 2 moved as one body. The undoped stacks' and crystalline oxides' values were calculated beforehand in the DFT code, with the same PAW files. A threshold shift is the vacuum step of a blank, which is the same stack with a layer of HfO₂, less this stack's.", "check_against_measurements": "This method missed its check: for six elements, differences between mean shifts were 0.32 V off, where 0.25 was allowed and predicting no change gives 0.44. That supports a large change's direction, and not its size. The other quantities are unchecked. No measured shift was compared for Ba. No measured shift was compared for Ca.", "limits": "There is no silicon channel, gate metal or fixed charge, and the layer was put at the interface by hand. The potentials have no explicit long-range electrostatics. PET-MAD's energies favour large dipoles more than r²SCAN's do, so it probably exaggerates differences between layers. The slab's free faces can set its gap. The melt's height is fixed by an assumed volume for each oxide, which the added thickness mostly repeats.", "note": "This is one small glass. Its step scatters from glass to glass by 0.6 to 1.2 V, depending on the layer, so only the mean of many is a prediction. A state's shares are as the DFT code divides it among the atoms, and another division would give other shares.", "zero_of_the_shifts": "The blank only adds HfO₂ to HfO₂, which should shift nothing, yet its vacuum step lies 0.26 ± 0.05 V from that of the stack with no layer, for an unknown cause. So the zero of these shifts is unsure by about that much, and those from the blank were mostly more negative than the measured ones.", "threshold_shift_of_all_cells_V": {"mean": -1.33, "standard_error": 0.085, "cells": 128, "mean_from_the_stack_with_no_layer": -1.065}, "r2SCAN": {"vacuum_step_hafnia_less_silica_eV": -0.231, "slab_gap_eV": 4.164, "highest_filled_state_shares": {"O": 0.95, "Si": 0.0, "Hf": 0.05, "Ba": 0.0, "Ca": 0.0}, "lowest_empty_state_shares": {"O": 0.63, "Si": 0.1, "Hf": 0.06, "Ba": 0.17, "Ca": 0.03}, "threshold_shift_V": -1.059, "largest_force_left_eV_per_angstrom": 0.084, "dopants": {"Ba": {"effective_coordination_number": 5.14, "oxygen_bond_angstrom": 2.674, "share_of_its_oxygens_on_Si": 0.39, "share_of_its_oxygens_on_Hf": 0.61}, "Ca": {"effective_coordination_number": 5.38, "oxygen_bond_angstrom": 2.391, "share_of_its_oxygens_on_Si": 0.91, "share_of_its_oxygens_on_Hf": 0.18}}, "Si_O_Si_bridges": 45, "oxygens_on_one_Si": 7, "O_O_bonds": 0}, "structure_from_the_learned_potentials": {"cell_angstrom": [10.5, 10.5, 29.0], "elements": "O O O Si O Si Si Si Si O O O Si O O Si O O Si O Si O O Si O Si O Si O Si O O O O O Si O O Si O Si O O O O O O Si O O O O O O O Si O Si Si Si Si O Si O O O O O Si O O O O Hf O Hf Hf O O O O O O O O O Hf Hf O O O Hf O Hf O O O O Hf O Hf O O O Hf O Hf Hf O O O O Hf Hf Hf O Hf Hf O Hf O O O Hf Hf Hf O O O Hf O Hf O O O O O O O O Hf O O O O Ba Ba O Ca O O Ba O Ca Ba O Ba Ba O O", "tags": "1010011110010111110000110000100011111101010100100001000111101011010101002212212212222111212111222221221121112122122111121111221212211121211112221111111111111111", "positions_angstrom": [[2.985, 5.394, 9.911], [8.64, 5.703, 7.4], [2.015, 9.799, 9.007], [5.654, 4.928, 6.59], [6.681, 10.021, 8.699], [6.036, 0.958, 8.953], [3.0, 3.331, 12.96], [3.828, 5.799, 11.26], [1.646, 4.838, 9.157], [6.353, 4.644, 8.036], [8.553, 8.902, 7.281], [1.979, 2.412, 12.048], [1.719, 0.686, 8.381], [8.378, 0.438, 11.886], [7.543, 6.913, 12.053], [9.622, 10.023, 11.291], [4.753, 0.524, 9.846], [0.614, 0.218, 11.526], [2.967, 1.622, 5.811], [2.766, 3.223, 5.5], [8.082, 9.222, 8.779], [2.188, 3.916, 7.869], [7.624, 7.781, 9.577], [0.981, 1.74, 11.008], [8.873, 7.211, 5.252], [7.969, 4.474, 8.246], [9.904, 9.843, 5.24], [2.728, 4.519, 6.454], [9.779, 4.874, 12.341], [0.227, 0.651, 5.781], [0.451, 7.987, 6.622], [4.494, 1.259, 5.318], [8.046, 3.2, 11.81], [9.274, 9.84, 9.689], [8.548, 4.593, 9.774], [2.427, 8.281, 9.28], [1.621, 1.764, 9.555], [5.384, 6.268, 10.774], [8.563, 2.838, 5.858], [3.995, 10.34, 12.18], [8.208, 5.837, 5.829], [7.12, 1.781, 9.83], [2.876, 1.287, 7.406], [6.046, 1.677, 12.162], [8.455, 3.114, 7.472], [5.592, 3.574, 5.724], [3.97, 4.3, 12.052], [9.53, 8.482, 6.068], [0.432, 0.506, 7.397], [6.58, 5.996, 5.781], [1.726, 0.815, 5.119], [1.321, 7.74, 10.291], [4.114, 5.325, 6.715], [0.811, 6.047, 8.408], [7.326, 1.817, 5.443], [6.584, 7.42, 10.884], [6.702, 4.753, 20.321], [4.964, 0.895, 13.089], [4.638, 9.704, 10.802], [1.43, 6.865, 7.156], [7.48, 1.749, 11.422], [1.761, 5.754, 6.005], [9.493, 3.89, 11.028], [0.536, 4.413, 10.243], [8.563, 4.352, 5.173], [2.109, 3.946, 14.118], [5.712, 1.647, 7.557], [3.817, 8.517, 10.103], [5.797, 2.002, 5.986], [6.002, 8.928, 11.248], [2.737, 7.598, 7.786], [9.898, 2.016, 5.477], [8.158, 3.055, 22.067], [9.632, 10.054, 23.452], [4.519, 7.95, 19.468], [9.634, 3.054, 23.452], [1.795, 8.304, 22.349], [8.328, 5.04, 15.206], [0.428, 4.802, 23.82], [2.908, 6.554, 22.064], [9.684, 1.355, 19.343], [5.629, 6.556, 21.87], [8.487, 1.306, 23.88], [3.236, 4.804, 23.878], [8.156, 6.558, 22.068], [2.91, 7.998, 16.724], [2.737, 8.44, 18.684], [8.143, 8.328, 17.792], [0.427, 8.305, 23.823], [5.761, 0.049, 14.157], [5.628, 10.055, 21.871], [2.775, 1.41, 18.32], [6.968, 7.545, 16.209], [0.178, 6.356, 19.716], [0.381, 3.054, 21.864], [5.676, 1.304, 23.827], [2.91, 3.055, 22.064], [8.487, 8.307, 23.881], [4.382, 3.053, 23.454], [5.209, 5.569, 18.153], [7.045, 1.306, 22.356], [3.235, 1.305, 23.877], [1.541, 8.339, 20.294], [1.209, 6.908, 18.13], [7.047, 4.806, 22.354], [1.525, 4.858, 20.245], [6.78, 5.46, 16.694], [0.171, 10.154, 19.761], [0.379, 10.053, 21.865], [6.939, 8.358, 20.244], [0.379, 6.555, 21.865], [8.488, 4.807, 23.88], [5.759, 9.93, 19.717], [7.043, 8.306, 22.357], [1.797, 4.803, 22.349], [6.562, 1.298, 20.09], [10.12, 4.634, 14.406], [0.928, 7.89, 16.088], [1.3, 2.82, 17.974], [4.379, 10.054, 23.455], [9.603, 8.467, 19.287], [1.415, 10.034, 18.174], [0.642, 6.116, 15.287], [6.007, 6.544, 19.682], [1.796, 1.305, 22.348], [9.632, 6.555, 23.452], [7.659, 6.516, 18.456], [5.676, 4.804, 23.824], [9.556, 8.675, 16.401], [4.38, 6.553, 23.454], [5.631, 3.054, 21.87], [5.967, 3.129, 19.404], [3.24, 1.148, 16.467], [6.866, 9.879, 17.986], [3.234, 8.304, 23.876], [1.646, 1.294, 20.235], [0.427, 1.306, 23.82], [4.143, 2.784, 18.835], [5.39, 5.061, 15.432], [3.984, 10.263, 18.824], [0.367, 3.126, 19.7], [2.907, 10.055, 22.065], [8.156, 10.056, 22.068], [5.675, 8.304, 23.829], [1.327, 9.038, 14.564], [6.462, 4.755, 13.2], [7.943, 8.651, 14.022], [10.092, 2.82, 15.037], [9.786, 6.803, 10.601], [3.243, 6.81, 12.305], [9.7, 4.688, 19.242], [1.48, 1.154, 14.795], [10.003, 2.337, 10.902], [1.811, 8.458, 12.452], [8.725, 1.963, 17.013], [9.765, 8.639, 12.058], [4.858, 9.53, 16.211], [3.138, 4.808, 16.703], [3.976, 2.117, 13.574], [6.95, 3.5, 17.709]]}, "structure_after_r2SCAN": {"cell_angstrom": [10.5, 10.5, 29.0], "elements": "O O O Si O Si Si Si Si O O O Si O O Si O O Si O Si O O Si O Si O Si O Si O O O O O Si O O Si O Si O O O O O O Si O O O O O O O Si O Si Si Si Si O Si O O O O O Si O O O O Hf O Hf Hf O O O O O O O O O Hf Hf O O O Hf O Hf O O O O Hf O Hf O O O Hf O Hf Hf O O O O Hf Hf Hf O Hf Hf O Hf O O O Hf Hf Hf O O O Hf O Hf O O O O O O O O Hf O O O O Ba Ba O Ca O O Ba O Ca Ba O Ba Ba O O", "tags": "1010011110010111110000110000100011111101010100100001000111101011010101002212212212222111212111222221221121112122122111121111221212211121211112221111111111111111", "positions_angstrom": [[2.984, 5.432, 9.883], [8.64, 5.703, 7.4], [2.0, 9.79, 8.984], [5.654, 4.928, 6.59], [6.681, 10.021, 8.699], [6.045, 0.962, 8.954], [2.986, 3.355, 12.949], [3.812, 5.828, 11.241], [1.651, 4.845, 9.152], [6.353, 4.644, 8.036], [8.553, 8.902, 7.281], [1.977, 2.401, 12.053], [1.719, 0.686, 8.381], [8.376, 0.458, 11.864], [7.541, 6.882, 12.0], [9.611, 10.032, 11.272], [4.769, 0.54, 9.859], [0.604, 0.216, 11.505], [2.967, 1.622, 5.811], [2.766, 3.223, 5.5], [8.082, 9.222, 8.779], [2.188, 3.916, 7.869], [7.618, 7.782, 9.552], [0.987, 1.737, 11.006], [8.873, 7.211, 5.252], [7.969, 4.474, 8.246], [9.904, 9.843, 5.24], [2.728, 4.519, 6.454], [9.782, 4.923, 12.287], [0.227, 0.651, 5.781], [0.451, 7.987, 6.622], [4.494, 1.259, 5.318], [8.078, 3.214, 11.793], [9.273, 9.855, 9.67], [8.563, 4.596, 9.756], [2.428, 8.286, 9.284], [1.638, 1.756, 9.557], [5.364, 6.289, 10.733], [8.563, 2.838, 5.858], [4.058, 10.368, 12.214], [8.208, 5.837, 5.829], [7.15, 1.798, 9.794], [2.876, 1.287, 7.406], [6.043, 1.748, 12.091], [8.455, 3.114, 7.472], [5.592, 3.574, 5.724], [3.925, 4.329, 12.015], [9.53, 8.482, 6.068], [0.432, 0.506, 7.397], [6.58, 5.996, 5.781], [1.726, 0.815, 5.119], [1.315, 7.739, 10.281], [4.114, 5.325, 6.715], [0.811, 6.047, 8.408], [7.326, 1.817, 5.443], [6.578, 7.418, 10.854], [6.646, 4.89, 20.167], [5.009, 0.974, 13.077], [4.652, 9.723, 10.823], [1.43, 6.865, 7.156], [7.495, 1.775, 11.39], [1.761, 5.754, 6.005], [9.507, 3.898, 11.01], [0.552, 4.402, 10.232], [8.563, 4.352, 5.173], [2.078, 3.972, 14.09], [5.712, 1.647, 7.557], [3.809, 8.559, 10.109], [5.797, 2.002, 5.986], [6.012, 8.924, 11.242], [2.737, 7.598, 7.786], [9.898, 2.016, 5.477], [8.099, 3.192, 21.902], [9.573, 10.19, 23.286], [4.489, 8.113, 19.295], [9.575, 3.191, 23.286], [1.736, 8.44, 22.183], [8.245, 5.217, 15.081], [0.369, 4.939, 23.654], [2.849, 6.69, 21.899], [9.631, 1.475, 19.176], [5.57, 6.692, 21.705], [8.428, 1.442, 23.715], [3.177, 4.941, 23.713], [8.097, 6.694, 21.903], [2.839, 8.106, 16.578], [2.688, 8.583, 18.532], [8.052, 8.448, 17.715], [0.368, 8.441, 23.657], [5.88, 0.2, 14.144], [5.569, 10.191, 21.706], [2.735, 1.546, 18.173], [6.849, 7.668, 16.148], [0.111, 6.475, 19.569], [0.322, 3.19, 21.698], [5.617, 1.44, 23.662], [2.851, 3.191, 21.898], [8.428, 8.443, 23.715], [4.323, 3.19, 23.289], [5.138, 5.7, 18.027], [6.986, 1.442, 22.19], [3.176, 1.442, 23.712], [1.5, 8.473, 20.129], [1.137, 7.03, 17.978], [6.988, 4.942, 22.189], [1.473, 4.991, 20.072], [6.698, 5.56, 16.597], [0.127, 10.282, 19.607], [0.32, 10.19, 21.7], [6.902, 8.502, 20.051], [0.32, 6.691, 21.7], [8.429, 4.943, 23.714], [5.699, 10.069, 19.561], [6.984, 8.442, 22.192], [1.738, 4.939, 22.183], [6.505, 1.437, 19.924], [10.026, 4.718, 14.355], [0.839, 7.991, 16.001], [1.263, 2.944, 17.803], [4.32, 10.19, 23.29], [9.552, 8.597, 19.16], [1.359, 10.158, 18.002], [0.562, 6.239, 15.158], [5.952, 6.676, 19.541], [1.737, 1.441, 22.183], [9.573, 6.691, 23.286], [7.622, 6.61, 18.339], [5.618, 4.94, 23.659], [9.454, 8.781, 16.304], [4.321, 6.689, 23.289], [5.572, 3.19, 21.705], [5.884, 3.264, 19.298], [3.222, 1.242, 16.332], [6.824, 10.052, 17.83], [3.175, 8.441, 23.711], [1.595, 1.422, 20.065], [0.368, 1.442, 23.654], [4.072, 2.934, 18.686], [5.332, 5.124, 15.32], [3.924, 10.399, 18.683], [0.311, 3.253, 19.522], [2.848, 10.191, 21.899], [8.097, 10.192, 21.902], [5.616, 8.441, 23.664], [1.211, 9.15, 14.475], [6.406, 4.738, 13.135], [7.92, 8.602, 13.992], [9.948, 2.918, 15.0], [9.758, 6.797, 10.612], [3.251, 6.853, 12.287], [9.649, 4.811, 19.086], [1.358, 1.25, 14.796], [10.017, 2.344, 10.877], [1.766, 8.462, 12.449], [8.48, 1.904, 16.909], [9.742, 8.64, 12.021], [4.803, 9.604, 16.085], [3.039, 4.943, 16.608], [4.006, 2.182, 13.549], [6.876, 3.611, 17.594]]}, "run_times": ["melt and quench of 2 cells with the learned potential PET-MAD, 64 runs (160 atoms): 2,040 to 4,809 s each on 4 vCPUs (AMD EPYC, Intel Xeon).", "r²SCAN relaxation, 128 runs (160 atoms): 93 to 1,182 s each on 16 vCPUs (AMD EPYC, Intel Xeon).", "HSE06 single point, 4 runs (160 atoms): 399 to 710 s each on 16 vCPUs (AMD EPYC, Intel Xeon)."]}